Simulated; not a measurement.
{"formula": "CeCr(PO4)2", "space_group": "P-3", "property": "relaxed structure and formation energy", "method": {"name": "r²SCAN+U (U = 1 eV on Ce and 1 eV on Cr)", "program": "dft", "known_error": "On oxides and halides of Ce and uranium in our tests, it missed measured formation enthalpies by 0.04 eV per atom on average."}, "notes": ["A learned potential took the relaxation's first steps, and DFT finished it. No distortion of lower symmetry was looked for, except any that an order of spins or orbitals brings, so the crystal may be unstable against one.", "The hull is built from a list of measured and predicted phases of these elements, in the same method. Most of those were relaxed by a learned potential and then loosely by DFT, which in a few left the potential's cell as it was.", "The energies of the metals with a U, and of O₂, F₂ and Cl₂, each have a shift that is fitted to measured formation enthalpies.", "A label such as O1 counts that element's sites, in the structure's order.", "The formation energy is relative to Ce's fitted energy, Cr's fitted energy, black P (measured enthalpies usually start from red P or else from white P, which lies higher) and O₂'s fitted energy.", "Our list of phases has no other structure of this formula, so none was compared.", "The electrons with a U may settle in several states, and this is the lowest that a search found in this cell. The moment on Ce is the spin alone, without the orbital moment, which opposes the spin and is usually larger.", "In our tests on oxides, the gap in r²SCAN with a U missed measured ones by 0.5 eV on average, and was about as often too wide as too narrow.", "r²SCAN+U can choose the wrong magnetic order, or give one to a crystal that really has none."], "caution": "Some of these results are doubtful; see the notes after them.", "structure": {"cell": {"a": 4.889, "c": 6.862}, "sites": [["Ce", "1a", 0, 0, 0], ["Cr", "1b", 0, 0, 0.5], ["P", "2d", "1/3", "2/3", 0.2496], ["O", "2d", "1/3", "2/3", 0.0262], ["O", "6g", 0.0769, 0.3367, 0.3152]], "relaxed_in": "r²SCAN+U (U = 1 eV on Ce and 1 eV on Cr)", "before_relaxation": {"source": "a calculated one from the Alexandria database", "space_group": "P-3", "cell": {"a": 4.999, "c": 6.887}, "sites": [["Ce", "1a", 0, 0, 0], ["Cr", "1b", 0, 0, 0.5], ["P", "2d", "1/3", "2/3", 0.2435], ["O", "2d", "1/3", "2/3", 0.0198], ["O", "6g", 0.0934, 0.3365, 0.3104]]}}, "values": {"formation_energy_eV_per_atom": -2.89, "energy_above_hull_meV_per_atom": 31, "band_gap_eV": 2.0, "gap_is_direct": true, "least_direct_gap_eV": 2.0, "density_g_per_cm3": 4.47, "volume_Å3_per_atom": 11.84, "magnetic_order": "ferrimagnetic", "kind_of_order_is_decided_in_this_method": false, "net_moment_μB_per_formula_unit": 2.0, "dimensions_of_bonding": 3, "is_polar": false, "nearest_neighbours_Å": {"P–O": 1.53, "Cr–O": 1.96, "Ce–O": 2.63}, "neighbours": {"Ce": "12 O (6 at 2.63 and 6 at 2.83 Å) [CeO₁₂ cuboctahedron]", "Cr": "6 O at 1.96 Å [CrO₆ octahedron, angles 83 to 97°]", "P": "4 O at 1.53 Å", "O1": "1 P at 1.53 Å and 3 Ce at 2.83 Å", "O2": "1 P at 1.53 Å, 1 Cr at 1.96 Å (P–O–Cr 142°) and 1 Ce at 2.63 Å"}, "shortest_distances_of_other_pairs_Å": {"Ce–Cr": 3.43}, "lowest_mixture_of_other_formulas": [{"formula": "CePO4", "space_group": "P2_1/c", "share_of_atoms": 0.5, "formation_energy_eV_per_atom": -3.373, "structure_is_from": "the Materials Project"}, {"formula": "CrPO4", "space_group": "Imma", "share_of_atoms": 0.5, "formation_energy_eV_per_atom": -2.47, "structure_is_from": "the Materials Project"}], "energy_above_that_mixture_meV_per_atom": 31}, "notes_on_the_results": {"notes": ["Through its 12 O, Ce shares faces with 2 Cr, and edges with 6 Ce and 6 P. Through its 6 O, Cr shares faces with 2 Ce, and corners with 6 P. Through its 4 O, P shares edges with 3 Ce, and corners with 3 Cr.", "The relaxed crystal is itself among the listed phases, one from Alexandria.", "The magnetic order is undecided, since the lowest states are too close to rank with confidence.", "Occupations of the f and d shells' natural orbitals, out of 1 for each spin, with U = 1 eV on Ce and 1 eV on Cr: Ce, majority 1.00, 0.03 × 2, 0.02, 0.01 × 2, 0.00 and minority 0.02 × 3, 0.01 × 2, 0.00 × 2; Cr, majority 0.98 × 3, 0.28 × 2 and minority 0.22 × 2, 0.09, 0.07 × 2.", "The band gap is direct, at A. Both edges of the gap belong to the minority spin. The valence bands are as high at Γ, to within 0.01 eV. The conduction bands are as low at a point near k = (0.19, 0.19, 0.45), to within 0.01 eV. Here k is in the reciprocal axes of the conventional cell."]}, "run_times": {"relaxation_and_ground_state": ["The learned potential PET-OMat, first guess at the structure, which DFT may not use (12 atoms): 9 s on 4 vCPUs (AMD EPYC).", "r²SCAN+U single point, 10 runs: from 15 s (12 atoms, 36 k-points, spin-polarised, light settings) to 71 s (12 atoms, 81 k-points, spin-polarised) on 4 vCPUs (Intel Xeon), summing to 5.7 min.", "r²SCAN+U single point, 6 runs (spin-polarised): from 11 s (12 atoms, 288 k-points) to 88 s (24 atoms, 144 k-points) on 16 vCPUs, summing to 3.5 min.", "r²SCAN+U search for the lowest filling of the orbitals, 2 runs (12 atoms, 18 k-points, spin-polarised, light settings): 12 to 35 s each on 4 vCPUs (Intel Xeon).", "r²SCAN+U relaxation (12 atoms, 81 k-points, spin-polarised, 13 steps): 85 s on 16 vCPUs (Intel Xeon).", "r²SCAN+U single point with band energies, 2 runs (12 atoms, 288 k-points, spin-polarised): 20 s (bands at 44 k-points) and 33 s (bands at 90 k-points) on 16 vCPUs (Intel Xeon).", "Together these used 2.0 vCPU-hours."]}}